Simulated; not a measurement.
{"formula": "C9H16B10O", "space_group": "P-1", "property": "electric field gradients and quadrupole couplings", "method": {"name": "r²SCAN+rVV10", "program": "dft", "known_error": "In our tests on 74 crystals, 83 quadrupole couplings of various elements lay typically 10% from the measured ones, and within 25% four times in five, though small ones can be far off."}, "notes": ["The gradients are for atoms at rest. Vzz is the tensor's principal value of largest size. A coupling is the size of eQVzz/h, for the isotope's tabulated quadrupole moment Q (Stone, IAEA, INDC(NDS)-0833, 2021). A site's number counts its element's sites in the structure's order.", "Our tests had no ²H. Where water or a CH₃, NH₃ or NH₄ group turns, a measured coupling is an average, and can be far smaller.", "The remaining notes are on the crystal's structure and ground state.", "In a crystal of molecules, the gap in r²SCAN+rVV10 was typically 35 to 45% narrower than by G₀W₀ in our tests."], "caution": "Some of these results are doubtful; see the notes after them.", "structure": {"cell": {"a": 6.562, "b": 7.608, "c": 14, "alpha": 82.89, "beta": 89.34, "gamma": 67.32}, "sites": [["C", "2i", 0.0606, 0.3111, 0.0754], ["C", "2i", 0.0507, 0.5645, 0.8599], ["C", "2i", 0.0565, 0.7734, 0.9716], ["C", "2i", 0.0877, 0.6716, 0.6396], ["C", "2i", 0.2202, 0.4597, 0.6653], ["C", "2i", 0.2731, 0.5281, 0.8413], ["C", "2i", 0.2768, 0.7389, 0.9532], ["C", "2i", 0.3539, 0.3832, 0.7743], ["C", "2i", 0.3872, 0.6157, 0.8872], ["H", "2i", 0.0253, 0.1348, 0.9748], ["H", "2i", 0.045, 0.6446, 0.4089], ["H", "2i", 0.0814, 0.289, 0.337], ["H", "2i", 0.0833, 0.7062, 0.5616], ["H", "2i", 0.1115, 0.0057, 0.7542], ["H", "2i", 0.1625, 0.7566, 0.6719], ["H", "2i", 0.2309, 0.2855, 0.0599], ["H", "2i", 0.2296, 0.9194, 0.3915], ["H", "2i", 0.255, 0.8224, 0.1802], ["H", "2i", 0.363, 0.8064, 0.9918], ["H", "2i", 0.3507, 0.1344, 0.9043], ["H", "2i", 0.3532, 0.3933, 0.5041], ["H", "2i", 0.37, 0.9819, 0.5691], ["H", "2i", 0.3825, 0.1561, 0.2358], ["H", "2i", 0.4256, 0.4937, 0.3406], ["H", "2i", 0.4408, 0.4163, 0.1278], ["B", "2i", 0.1198, 0.3407, 0.7577], ["B", "2i", 0.1245, 0.2959, 0.6363], ["B", "2i", 0.2147, 0.1015, 0.7322], ["B", "2i", 0.3607, 0.1617, 0.8194], ["B", "2i", 0.3638, 0.319, 0.5843], ["B", "2i", 0.3659, 0.0887, 0.6248], ["B", "2i", 0.3986, 0.8541, 0.3521], ["B", "2i", 0.4055, 0.8076, 0.2308], ["B", "2i", 0.4889, 0.9915, 0.2619], ["B", "2i", 0.4988, 0.6138, 0.3264], ["O", "2i", 0.0425, 0.535, 0.1878]], "relaxed_in": "r²SCAN+rVV10", "starting_structure": "a measured one from the Crystallography Open Database"}, "values": {"sites": {"C1": {"Vzz_1e21_V_per_m2": 2.11, "asymmetry": 0.29}, "C2": {"Vzz_1e21_V_per_m2": -3.64, "asymmetry": 0.38}, "C3": {"Vzz_1e21_V_per_m2": 3.11, "asymmetry": 0.07}, "C4": {"Vzz_1e21_V_per_m2": 2.01, "asymmetry": 0.04}, "C5": {"Vzz_1e21_V_per_m2": 2.43, "asymmetry": 0.66}, "C6": {"Vzz_1e21_V_per_m2": -1.65, "asymmetry": 0.05}, "C7": {"Vzz_1e21_V_per_m2": 2.39, "asymmetry": 0.11}, "C8": {"Vzz_1e21_V_per_m2": 2.2, "asymmetry": 0.33}, "C9": {"Vzz_1e21_V_per_m2": 2.99, "asymmetry": 0.19}, "H1": {"Vzz_1e21_V_per_m2": 2.87, "asymmetry": 0.06, "isotope": "2H", "quadrupole_coupling_size_MHz": 0.198, "highest_NQR_line_MHz": 0.152}, "H2": {"Vzz_1e21_V_per_m2": 2.05, "asymmetry": 0.02, "isotope": "2H", "quadrupole_coupling_size_MHz": 0.142, "highest_NQR_line_MHz": 0.107}, "H3": {"Vzz_1e21_V_per_m2": 2.76, "asymmetry": 0.05, "isotope": "2H", "quadrupole_coupling_size_MHz": 0.191, "highest_NQR_line_MHz": 0.145}, "H4": {"Vzz_1e21_V_per_m2": 2.79, "asymmetry": 0.05, "isotope": "2H", "quadrupole_coupling_size_MHz": 0.193, "highest_NQR_line_MHz": 0.147}, "H5": {"Vzz_1e21_V_per_m2": 2.04, "asymmetry": 0.01, "isotope": "2H", "quadrupole_coupling_size_MHz": 0.141, "highest_NQR_line_MHz": 0.106}, "H6": {"Vzz_1e21_V_per_m2": 2.77, "asymmetry": 0.05, "isotope": "2H", "quadrupole_coupling_size_MHz": 0.191, "highest_NQR_line_MHz": 0.146}, "H7": {"Vzz_1e21_V_per_m2": 2.93, "asymmetry": 0.07, "isotope": "2H", "quadrupole_coupling_size_MHz": 0.203, "highest_NQR_line_MHz": 0.156}, "H8": {"Vzz_1e21_V_per_m2": 2.04, "asymmetry": 0.01, "isotope": "2H", "quadrupole_coupling_size_MHz": 0.141, "highest_NQR_line_MHz": 0.106}, "H9": {"Vzz_1e21_V_per_m2": 2.04, "asymmetry": 0.02, "isotope": "2H", "quadrupole_coupling_size_MHz": 0.141, "highest_NQR_line_MHz": 0.106}, "H10": {"Vzz_1e21_V_per_m2": 2.9, "asymmetry": 0.07, "isotope": "2H", "quadrupole_coupling_size_MHz": 0.2, "highest_NQR_line_MHz": 0.154}, "H11": {"Vzz_1e21_V_per_m2": 2.04, "asymmetry": 0.03, "isotope": "2H", "quadrupole_coupling_size_MHz": 0.141, "highest_NQR_line_MHz": 0.107}, "H12": {"Vzz_1e21_V_per_m2": 2.04, "asymmetry": 0.03, "isotope": "2H", "quadrupole_coupling_size_MHz": 0.141, "highest_NQR_line_MHz": 0.107}, "H13": {"Vzz_1e21_V_per_m2": 2.02, "asymmetry": 0.01, "isotope": "2H", "quadrupole_coupling_size_MHz": 0.14, "highest_NQR_line_MHz": 0.105}, "H14": {"Vzz_1e21_V_per_m2": 2.04, "asymmetry": 0.01, "isotope": "2H", "quadrupole_coupling_size_MHz": 0.141, "highest_NQR_line_MHz": 0.106}, "H15": {"Vzz_1e21_V_per_m2": 2.03, "asymmetry": 0.01, "isotope": "2H", "quadrupole_coupling_size_MHz": 0.14, "highest_NQR_line_MHz": 0.105}, "H16": {"Vzz_1e21_V_per_m2": 2.84, "asymmetry": 0.07, "isotope": "2H", "quadrupole_coupling_size_MHz": 0.196, "highest_NQR_line_MHz": 0.151}, "B1": {"Vzz_1e21_V_per_m2": -1.15, "asymmetry": 0.98, "isotope": "11B", "quadrupole_coupling_size_MHz": 1.13, "highest_NQR_line_MHz": 0.648}, "B2": {"Vzz_1e21_V_per_m2": -1.52, "asymmetry": 0.37, "Vzz_axis": "towards a neighbouring H", "isotope": "11B", "quadrupole_coupling_size_MHz": 1.49, "highest_NQR_line_MHz": 0.762}, "B3": {"Vzz_1e21_V_per_m2": -1.3, "asymmetry": 0.24, "Vzz_axis": "towards a neighbouring H", "isotope": "11B", "quadrupole_coupling_size_MHz": 1.28, "highest_NQR_line_MHz": 0.644}, "B4": {"Vzz_1e21_V_per_m2": -1.5, "asymmetry": 0.68, "Vzz_axis": "at 15° to the line to its nearest atom, an H", "isotope": "11B", "quadrupole_coupling_size_MHz": 1.47, "highest_NQR_line_MHz": 0.79}, "B5": {"Vzz_1e21_V_per_m2": -1.61, "asymmetry": 0.33, "Vzz_axis": "at 14° to the line to its nearest atom, an H", "isotope": "11B", "quadrupole_coupling_size_MHz": 1.58, "highest_NQR_line_MHz": 0.803}, "B6": {"Vzz_1e21_V_per_m2": -1.28, "asymmetry": 0.28, "Vzz_axis": "towards a neighbouring H", "isotope": "11B", "quadrupole_coupling_size_MHz": 1.25, "highest_NQR_line_MHz": 0.634}, "B7": {"Vzz_1e21_V_per_m2": -1.22, "asymmetry": 0.17, "Vzz_axis": "towards a neighbouring H", "isotope": "11B", "quadrupole_coupling_size_MHz": 1.2, "highest_NQR_line_MHz": 0.603}, "B8": {"Vzz_1e21_V_per_m2": -1.58, "asymmetry": 0.65, "Vzz_axis": "towards a neighbouring H", "isotope": "11B", "quadrupole_coupling_size_MHz": 1.55, "highest_NQR_line_MHz": 0.829}, "B9": {"Vzz_1e21_V_per_m2": -1.23, "asymmetry": 0.32, "Vzz_axis": "towards a neighbouring H", "isotope": "11B", "quadrupole_coupling_size_MHz": 1.21, "highest_NQR_line_MHz": 0.613}, "B10": {"Vzz_1e21_V_per_m2": -1.86, "asymmetry": 0.12, "Vzz_axis": "at 15° to the line to its nearest atom, an H", "isotope": "11B", "quadrupole_coupling_size_MHz": 1.82, "highest_NQR_line_MHz": 0.914}, "O": {"Vzz_1e21_V_per_m2": 14.7, "asymmetry": 0.39, "isotope": "17O", "quadrupole_coupling_size_MHz": 9.08, "highest_NQR_line_MHz": 2.65}}}, "ground_state": {"method": "r²SCAN+rVV10", "program": "dft", "energy_above_hull_meV_per_atom": 160, "magnetic_order": "none"}, "notes_on_the_results": {"notes": ["By Löwdin's projections, B10's p orbital along the axis of Vzz holds 0.99 electrons, and the two across it 0.64 each on average; B5's p orbital along the axis of Vzz holds 0.99 electrons, and the two across it 0.67 each on average; B8's p orbital along the axis of Vzz holds 0.99 electrons, and the two across it 0.67 each on average. These counts move charge from anions to cations, so they compare only between sites with like neighbours, and to about 0.03 electron. In our tests such counts followed large changes of a gradient, but not always those of about 10%.", "Where the asymmetry is near 1, Vzz's sign and axis say little."]}, "run_times": {"this_property": ["r²SCAN+rVV10 single point with electric field gradients (72 atoms, 72 k-points): 31 s on 16 vCPUs (AMD EPYC).", "r²SCAN+rVV10 single point (72 atoms, 72 k-points): 51 s on 16 vCPUs (AMD EPYC).", "Together these used 22 vCPU-minutes."]}}